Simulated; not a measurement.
{"formula": "Zr3GeO8", "space_group": "I-42m", "property": "point defect", "of": {"defect": "Cl on O's site", "site": ["O", "8i", 0.2132, 0.2132, 0.4113]}, "method": {"name": "HSE06 supercell at one k-point, with the atoms relaxed from where r²SCAN left them after a search in PBEsol, and corrected for its size", "program": "VASP 6.6.1, with our DFT code for the band gap and the permittivities, and pydefect 0.10.1 for the correction", "known_error": "Twenty donors' levels were 0.13 eV from measured ones on average, but the eight deeper than 0.1 eV were 0.3 off and the worst 1.2; those tests had no relaxation in the hybrid."}, "notes": ["Only the nearest neighbours are listed, so longer bonds may be left out. An element's sites are numbered in the order in which the structure lists them.", "The remaining notes are on the crystal's structure and ground state.", "The gap in r²SCAN is typically 20 to 30% too narrow, by our tests."], "caution": "Some of these results are doubtful; see the notes after them.", "values": {"host_band_gap_eV": 5.72, "stable_charges": null, "transition_levels": null}, "structure": {"cell": {"a": 5.015, "c": 10.493}, "sites": [["Zr", "2a", 0, 0, 0], ["Zr", "4d", 0, 0.5, 0.25], ["Ge", "2b", 0, 0, 0.5], ["O", "8i", 0.1961, 0.1961, 0.1598], ["O", "8i", 0.2132, 0.2132, 0.4113]], "relaxed_in": "r²SCAN", "starting_structure": "a measured one from the Crystallography Open Database"}, "ground_state": {"method": "r²SCAN", "program": "our DFT code", "energy_above_hull_meV_per_atom": 2, "magnetic_order": "none"}, "notes_on_the_results": {"notes": ["Charges from +1 to −3 were calculated, in a supercell of 60 atoms whose images lie 9.5 Å apart. There, at one mean-value k-point, away from Γ, VASP relaxed 38 defect structures with PBEsol, and then, with r²SCAN, the best at each charge that the defect held. A relaxation stops, often at its first step in the second functional, once it is predicted to gain under 4 meV more in the first or 8 meV in the second, and that gain is counted. One that runs out of steps may have up to 50 meV left. The size correction (after Kumagai and Oba) uses a static permittivity of 16 to 27 by axis. Each of two sites of O had its own search through the charges. The numbers here are for the site O2, on which the defect costs least in r²SCAN, to within 0.05 eV, at a charge of 0.", "VASP then relaxed the perfect cell and six of the defect's structures in HSE06, on the same lattice. The perfect cell's atoms hardly moved. The valence-band top is the perfect cell's highest level, moved by r²SCAN's step from its k-point to the true top, and the gap of 5.7 eV is HSE06's by our DFT code.", "The study in r²SCAN has these doubts. A charge more negative than −1 would be unusual for this defect, and isn't counted. Its last electrons may be trapped on the host's atoms beside it. By this method an electron also traps itself in the perfect crystal, by 0.50 eV, so no more than the rest of its depth binds it to the defect. Whether a charge more negative than 0 is stable isn't known, since that turns on an energy that this method can't give. The hybrid started only from its structures, so a level beside a charge of −3 isn't settled here either.", "With r²SCAN, VASP also ran the states that are stable or nearly so in a larger supercell, of 144 atoms whose images lie 11.9 Å apart, but at a charge of −3, a carrier that was held in the first cell didn't stay localised there. So they all keep the first cell's energies, of which that state's is less sure than usual.", "As the Fermi level rises through the gap, the defect's charge seems to go from +1 to −3. (+1/−3) isn't settled: at a charge of 0, the study in r²SCAN, with self-interaction taken out, traps its electron, and the hybrid binds it less than that study does, and by under 0.6 eV if at all, starting from a structure from that study. Whatever that state's energy, the charges +1 and −1 cross 5.22 eV above the valence-band top and 0.50 eV below the conduction-band bottom, so the donor level is at least that deep. The charge of −3 may not be stable at all, since the state at a charge of 0 may lie lower.", "Counting from the valence-band top, the study from r²SCAN's energies, in the same gap, has (+1/0) at 4.95 eV; (0/−3) unsettled at 5.08 eV. That study's energy at a charge of 0 isn't plain r²SCAN's, whose self-interaction tends to spread a carrier. The trapped electron's energy is taken from its orbital, as calculated in the same structure without that carrier. Not all of that study's levels are settled.", "At a charge of +1, it has 1 Ge at 2.28 Å, 3 Zr at 2.54 to 2.67 Å and 6 O at 2.70 to 2.74 Å, where O had 1 Ge at 1.77 Å, 3 Zr at 2.24 to 2.47 Å and 6 O at 2.58 to 2.74 Å. At a charge of −3, it has 1 Ge at 2.40 Å, 3 Zr at 2.50 to 2.74 Å and 7 O at 2.59 to 2.90 Å, where O had 1 Ge at 1.77 Å, 3 Zr at 2.24 to 2.47 Å and 7 O at 2.58 to 2.83 Å, and lies 0.3 Å off the site, and 2 O atoms have moved 0.9 to 1.0 Å off their sites.", "The defect's own relaxation in HSE06 gained 0.01 eV at +1, 0.04 eV at −1, 0.03 eV at −2 and 0.02 eV at −3. With self-interaction taken out, the study in r²SCAN traps an electron 0.77 eV from the conduction-band bottom, at a charge of 0. Methods can differ by half an eV or more on such a carrier, even on one structure.", "The levels on the other site are only for information, and are from r²SCAN's energies, counted from HSE06's valence-band top. On O1 it costs 1.09 eV more in mid-gap, and has (+1/−1) at 4.80 eV; (−1/−3) at 4.92 eV.", "These further numbers aren't settled. A state at a charge of 0 isn't counted, since a carrier is bound less than in r²SCAN with its self-interaction taken out. If it is counted, then by HSE06's own states, at +1, 0, −1, −2 and −3, (+1/−3) lies 0.69 eV below the conduction-band bottom, and the metastable (+1/0) lies 0.43 eV below the conduction-band bottom.", "HSE06 often makes so wide a gap too narrow, by a few tenths of an eV or, in the widest, by over 2 eV, so levels may lie further from one edge or both than is given, and one just inside the true gap may be missed."]}, "run_times": {"this_property": ["Our DFT code, r²SCAN single point (12 atoms, 75 k-points): 4 s on 4 vCPUs (AMD EPYC 9R45).", "Our DFT code, HSE06 single point with band energies (12 atoms, 75 k-points, bands at 6 k-points): 53 s on 16 vCPUs (AMD EPYC).", "Our DFT code, r²SCAN single point with band energies (12 atoms, 147 k-points, bands at 4 k-points): 10 s on 4 vCPUs (Intel Xeon 6975P-C).", "Our DFT code, r²SCAN DFPT Γ-point phonons, permittivity and Born charges with their ground state (12 atoms, 75 k-points, 75-point k-mesh for the density and further k-points of its own for the field's response): 77 s on 4 vCPUs (Intel Xeon Platinum 8488C).", "pydefect, finite-size charge corrections, 59 runs: 2 to 3 s each on 4 vCPUs, summing to 2.0 min.", "Its runs, timed or not, include those on the perfect crystal, and the semilocal search for the defect's structures."]}}